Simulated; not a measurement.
{"formula": "NbRh3", "space_group": "P6_3/mmc", "property": "Bader charges", "method": {"name": "r²SCAN, with Bader's analysis of the density", "program": "our DFT code", "known_error": "In our tests on over 100 crystals, our DFT code's and VASP's mean charges of an element differed by 0.01 e in the median, and by about 0.3 e at most, in perchlorates, where our DFT code's match a calculation with all the electrons."}, "notes": ["A Bader charge is not an oxidation state: in a salt it's usually smaller, and in an alloy it also counts how the atoms share the space.", "Our own script averages the atoms' charges, and gives any maximum of the density on a bond between two like atoms of a non-metal or metalloid to those atoms.", "Electrons between the atoms, as in an electride, count as an atom's unless the density has a maximum there."], "structure": {"cell": {"a": 5.502, "c": 4.409}, "sites": [["Nb", "2c", "1/3", "2/3", 0.25], ["Rh", "6h", 0.8357, 0.6714, 0.25]], "relaxed_in": "r²SCAN", "starting_structure": "a calculated one from the Materials Project"}, "values": {"mean_charges_e": {"Nb": 1.48, "Rh": -0.49}, "mean_basin_volumes_Å3": {"Nb": 12.0, "Rh": 15.3}}, "ground_state": {"method": "r²SCAN", "program": "our DFT code", "energy_above_hull_meV_per_atom": 15, "magnetic_order": "none"}, "notes_on_the_results": {"notes": ["The remaining notes are on the crystal's structure and ground state.", "The crystal lies 15 meV per atom above another structure of this formula, one from the Materials Project in space group P6_3/mmc too but with its atoms arranged differently."]}, "run_times": {"this_property": ["Our DFT code, r²SCAN single point with Bader charges (8 atoms, 891 k-points): 25 s on 4 vCPUs (Intel Xeon)."]}}